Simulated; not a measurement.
{"formula": "SrCa2LaPt", "space_group": "P4/mmm", "property": "vacancy", "of": {"defect": "Pt vacancy", "charge": 0}, "method": {"name": "r²SCAN supercell, relaxed in a fixed cell", "program": "dft", "known_error": "In 25 pure metals the vacancy's energy was 0.3 eV from the measured one on average and up to 1.1 eV off; no alloy or metallic compound was checked, and of magnetic compounds only two oxides, whose O vacancies were 0.3 and 0.9 eV too high."}, "notes": ["It is in a supercell of 60 atoms that repeats every 11.7 Å.", "In the compound the chemical potential of Pt is at most its element's, and wherever it is lower, the vacancy costs less by as much.", "The values leave out spin–orbit coupling."], "values": {"formation_energy_with_its_atom_put_in_its_element_eV": 2.75, "the_same_with_no_atom_moved_eV": 2.8, "element_as": "fcc Pt (space group Fm-3m)", "change_of_net_moment_muB": 0.0}, "structure": {"cell": {"a": 5.842, "c": 5.613}, "sites": [["Sr", "1a", 0, 0, 0], ["Ca", "2e", 0, 0.5, 0.5], ["La", "1c", 0.5, 0.5, 0], ["Pt", "1d", 0.5, 0.5, 0.5]], "relaxed_in": "r²SCAN", "starting_structure": "a calculated one from the Alexandria database"}, "ground_state": {"method": "r²SCAN", "program": "dft", "energy_above_hull_meV_per_atom": 32, "magnetic_order": "none"}, "notes_on_the_results": {"notes": ["Relaxing moves the nearest atoms: 2 La by 0.09 Å outwards; 4 Ca by 0.01 Å outwards.", "A learned potential (PET-OMat) gave DFT its first guess, and found no other low minimum by pushing the atoms around this vacancy."]}, "run_times": {"this_property": ["The learned potential PET-OMat, relaxations of a supercell with a vacancy (59 atoms, 1 defect position): 27 s on 16 vCPUs (Intel Xeon).", "r²SCAN relaxation in a fixed cell, 2 runs (8 k-points, 3 steps): 29 s (60 atoms) and 41 s (59 atoms) on 16 vCPUs.", "r²SCAN single point, 4 runs (59 atoms): from 35 s (8 k-points) to 8.2 min (8 k-points, spin-polarised) on 16 vCPUs, summing to 15 min.", "r²SCAN single point, 2 runs (5 atoms): 6 s (96 k-points) and 13 s (768 k-points) on 4 vCPUs (AMD EPYC).", "Together these used 4.4 vCPU-hours.", "Its runs, timed or not, include those on the perfect crystal, but not any shared ones behind its element's energy."]}}